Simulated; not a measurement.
{"formula": "V2IrSi", "space_group": "Immm", "property": "orbital make-up of the electronic states", "method": {"name": "r²SCAN, with Löwdin's projections of the states", "program": "our DFT code", "known_error": "In our tests on 61 crystals, our DFT code and VASP agreed within 0.05 eV on a centre and 1 point on a share nine times in ten, but another choice of orbitals often changes a share by 10 to 60% of itself, and typically moves a centre by 0.1 eV, or by 0.3 for an early metal's d and 0.7 for a metal's p."}, "notes": ["Our DFT code projects the states on free atoms' orbitals, made orthogonal by Löwdin's method, and our own script averages over energy, so counts and shares are approximate.", "A shell's centre is the mean energy of the middle 80% of its filled states, over all its element's atoms, and its marks are the means around their 10% and 90% points. Its count includes its share of the bonds, so a formally empty shell has one too.", "Energies are from the Fermi level, and states are counted down to −12 eV, or −17 for V 3d and Si 3p. A shell may have gaps between its marks, so its centre is a mean and needn't be a level. Weight in a distant band can pull a mark far out, and the centre too.", "Densities of states are of both spins, and are converged to about 5%, except beside narrow peaks and in dips. Those at the Fermi level are averaged over about 0.1 eV, so beside a steep edge they take in its tail.", "The rest of the states lies in shells that aren't named, such as most elements' outer s, or in no orbital, as between the atoms. Most metals' empty p shells aren't projected on, so their neighbours' counts and shares take in part of that weight.", "These states are calculated without spin–orbit coupling, which would split Ir 5d."], "values": {"filled_shells": {"V 3d": {"electrons_per_atom": 4.0, "centre_eV": -2.01, "lower_mark_eV": -5.1, "upper_mark_eV": -0.5}, "Ir 5d": {"electrons_per_atom": 8.0, "centre_eV": -4.27, "lower_mark_eV": -6.5, "upper_mark_eV": -1.7}, "Si 3p": {"electrons_per_atom": 3.0, "centre_eV": -4.92, "lower_mark_eV": -7.8, "upper_mark_eV": -1.7}}, "states_at_the_fermi_level_per_eV_per_atom": 0.54, "mean_states_per_eV_per_atom_in_ranges_from_the_fermi_level": {"−1.5 to 0 eV": 0.8, "−0.3 to 0 eV": 0.51, "0 to 0.3 eV": 0.6, "0 to 1.5 eV": 0.64}, "shares_at_the_fermi_level_percent": {"V 3d": 67, "Ir 5d": 19, "Si 3p": 4, "the rest": 10}, "states_at_the_fermi_level_per_eV_per_atom_of_its_element": {"V 3d": 0.73, "Ir 5d": 0.41, "Si 3p": 0.088}}, "structure": {"cell": {"a": 3.013, "b": 4.006, "c": 8.508}, "sites": [["V", "4i", 0, 0, 0.2523], ["Ir", "2b", 0, 0.5, 0.5], ["Si", "2d", 0.5, 0, 0.5]], "relaxed_in": "r²SCAN", "starting_structure": "a calculated one from the Alexandria database"}, "ground_state": {"method": "r²SCAN", "program": "our DFT code", "energy_above_hull_meV_per_atom": 100, "magnetic_order": "none"}, "notes_on_the_results": {"notes": ["Within 1.5 eV of the Fermi level the density of states, per eV and atom and averaged over about 0.1 eV, is highest (1.26) at −1.05 eV. It stays above half of that from −2.23 to −0.78 eV, which reaches beyond those 1.5 eV. Within 1.5 eV of the Fermi level it is lowest (0.49) at −0.10 eV."]}, "run_times": {"this_property": ["Our DFT code, r²SCAN single point with density of states (4 atoms, 12×12×12 k-mesh, 23×23×23 k-mesh for the density of states): 16 s on 16 vCPUs (AMD EPYC)."]}}